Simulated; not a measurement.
{"film": "amorphous In–Zn oxide (In:Zn = 1:1)", "defect": "one H in an oxygen vacancy", "method": "Plane-wave PAW DFT in VASP 6.6.1, with the potentials In_d, Ga_d_GW, Zn, O and H, at 450 eV, in a periodic amorphous cell of about 72 metal atoms, made self-consistent at the one k-point (¼, ¼, ¼). Each run begins with a rough one in PBEsol, which in a charged cell gives a BRMIX warning, as it starts from neutral atoms. Every run is a single point at a structure that r²SCAN relaxed in our DFT code, in a cell that a learned potential had quenched. A defect's structure is a minimum from a search about one site. It needn't be the lowest there, nor its charge the stable one. The cell has one defect for about 100 O, and a uniform background cancels any charge. Its O are matched to the perfect film's by the least movement, which also names any vacant site, and a distance from the defect is from the nearest of that site and its H. r²SCAN and LAK are meta-GGAs, and HSE06 is a screened hybrid. A shift is a core electron's binding energy, as XPS sees it, less its element's mean in the perfect cell. An initial-state shift has no hole, and is that of the depth of r²SCAN's 1s level, for the metals too. A shift with the hole comes from the cost in total energy of taking an electron from one atom's O 1s, In 3d, Ga 2p or Zn 2p shell and out of the cell, while the valence electrons relax, without spin, and the atoms and the other core electrons are held. That cost less the 1s level's depth is set against its mean over eight O, or two atoms of that metal, drawn at random from the perfect cell, and the difference is added to the initial-state shift. A defect's cell is aligned with the perfect one on the levels of the half of the atoms that lie furthest from the defect. The atoms described are any hydroxyl's O, the nearest metal to any H on metal and, where electrons are trapped, the nearby metal or pair of metals whose spheres gain most s electrons in r²SCAN. Beside an H, those must also match the metals that hold the electrons in our DFT code. If that leaves no O or no metal, the most changed one is added, which is that within 4 Å whose 1s level the defect moves most, up or down. In, Ga and Zn count as bonded to O within 2.65, 2.35 and 2.5 Å, and to H within 2.45, 2.2 and 2.25, and H to O within 1.3.", "film's_making": "The film is modelled by 7 cubic, periodic and stoichiometric cells of 162 atoms, with no surface and no hydrogen of their own. A learned potential cooled each from a melt, at 10 K/ps from 1,900 to 700 K, at no pressure. 5 more of this film's cells were dropped for beginning to crystallise. r²SCAN relaxed the cells to zero pressure, though a cube keeps a shear stress of about 1 GPa, and aged them: it put a vacancy (neutral, and +2) or a proton at each O, or a hydride beside each metal atom, relaxed, undid that and relaxed again, and kept any form that was over 0.04 eV lower with no O–O or metal–metal bond. A wider search can still find lower ones. A sputtered or ALD film isn't made so, and its structure may differ.", "known_errors": "An initial-state shift can have the wrong sign beside a defect: in our first 450 or so defects, r²SCAN's hole added 0.4 to 1.0 eV at a hydroxyl, and took 0.3 to 1.0 eV from a metal with trapped electrons, 0.2 ± 0.1 from a hydride's metal and 0.1 ± 0.2 from an O beside a vacancy. Beside a charged defect that was alone, with no free carriers, the shifts would be roughly 0.2 eV higher for each positive charge and lower for each negative one, which can be 100% of them, and that isn't added. The few drawn atoms leave the zero of the shifts with a hole unsure by about 0.04 eV, or 8% of a shift of 0.5 eV. In five defects' cells, a cutoff of 600 eV or four k-points moved r²SCAN's shifts by at most 0.01 eV, or 2% of their mean size. Between gases, such shifts were within about 5% of those of PySCF with all electrons, though each metal had only two or three gases. No larger cell was tried, and no second code has repeated a film.", "lab_check": "Against hydroxyls' measured O 1s shifts in eight crystalline hydroxides and oxyhydroxides, r²SCAN's were 14% (0.16 eV) off on average, mostly too small, which passes our bar of 25%. LAK's and HSE06's were 12% off. In amorphous InGaZnO₄, ZnGa₂O₄ and ZnAl₂O₄, seven separations of O 1s from a metal's line, less the same in that metal's own oxide, were 92% (0.23 eV) off in r²SCAN, which misses that bar, though the sources themselves scatter by 0.1 to 0.3 eV. The shifts of metal–metal bonds in GaSe and InSe had the right sign and were 33% too small, but are too few for a test. No shift at a vacancy or a hydride was checked.", "series": "XPS shifts: single H atoms in oxygen vacancies in amorphous In–Zn oxide (In:Zn = 1:1)", "cell": {"name": "cell 5, site 127", "atoms_with_no_defect": "In36 Zn36 O90", "side_Å": 12.79, "film's_density_g/cm³": 6.32}, "charge": "−1", "hydrogen_is": "H on metal", "metals_about_the_vacant_site_in_the_perfect_film": "InZn2", "atoms_within_4_Å_of_the_defect_or_described_below,_by_their_numbers_in_this_cell,_xyz_in_Å": "the vacant site: 0.40 0.21 0.41; H 161: 0.00 0.00 0.00; Zn 51: -0.28 1.37 -0.73; Zn 55: -0.52 -1.34 -1.21; In 12: 1.53 0.86 2.42; O 98: 0.84 -1.03 2.65; O 110: -0.19 -2.77 0.14; O 124: 1.09 2.87 -0.61; O 132: -2.17 -1.14 1.85; O 152: -0.21 1.47 -2.70; O 151: 0.29 2.47 2.56; O 76: 3.15 1.38 1.32; O 100: 0.79 -1.56 -2.63; O 149: 2.89 -1.85 0.57; O 81: -2.03 2.42 -0.82; In 32: 1.33 -2.76 1.67; Zn 49: 4.00 -0.29 0.90; Zn 40: 2.88 2.96 0.26; Zn 46: 0.58 0.00 -3.70; In 3: -0.99 -1.29 3.58; In 30: -2.24 -3.00 0.91; In 2: -3.19 -1.24 -2.00; Zn 56: 1.29 2.70 -2.61", "about_this_form": ["In r²SCAN this form's highest filled level lies over the conduction edge or within 0.3 eV of it, so in a larger cell the band may take its electrons.", "Its H is bonded as at charge +1, and metals nearby trap the two further electrons. Except in Ga-rich films with no In, such forms nearly always lie over their site's form at +1 in HSE06, even with the Fermi level at the conduction edge."], "atoms": [{"line": "O 1s of atom 149", "is": "the most changed O within 4 Å", "neighbours_(and_how_many_O_each_metal_has)": "Zn at 1.95 Å (4 O), Zn at 1.99 Å (4 O), In at 2.11 Å (5 O), Zn at 2.21 Å (5 O)", "from_the_defect_Å": 3.24, "in_the_perfect_film": "Zn at 1.93 Å (4 O), Zn at 1.99 Å (4 O), Zn at 2.06 Å (4 O), In at 2.19 Å (5 O)", "moved_from_there_Å": 0.42, "initial-state_shift_in_r²SCAN_eV": -0.38, "of_which_the_change_from_the_perfect_film_eV": -0.36, "shift_with_the_hole_eV": {"r²SCAN": -0.34, "LAK": -0.37, "HSE06": -0.36}}, {"line": "Zn 2p of atom 51", "is": "the nearest metal to an H on metal", "neighbours": "O at 1.97, 2.04 and 2.04 Å; H at 1.58 Å; nearest metal Zn at 2.76 Å", "from_the_defect_Å": 1.58, "in_the_perfect_film": "O at 1.84, 1.98, 1.99 and 2.06 Å; nearest metal Zn at 2.80 Å", "moved_from_there_Å": 0.19, "initial-state_shift_in_r²SCAN_eV": 0.67, "of_which_the_change_from_the_perfect_film_eV": 0.91, "shift_with_the_hole_eV": {"r²SCAN": 0.22, "LAK": 0.18, "HSE06": 0.16}}, {"line": "In 3d of atom 2", "is": "a metal with a share of the trapped electrons", "neighbours": "O at 2.15, 2.29, 2.29, 2.36 and 2.38 Å; nearest metal Zn at 2.79 Å", "from_the_defect_Å": 3.97, "in_the_perfect_film": "O at 2.02, 2.11, 2.12, 2.21 and 2.29 Å; nearest metal In at 3.12 Å", "moved_from_there_Å": 0.44, "s_electrons_gained_in_r²SCAN": 0.09, "initial-state_shift_in_r²SCAN_eV": -0.11, "of_which_the_change_from_the_perfect_film_eV": -0.35, "shift_with_the_hole_eV": {"r²SCAN": -0.73, "LAK": -0.8, "HSE06": -0.89}}, {"line": "Zn 2p of atom 55", "is": "a metal with a share of the trapped electrons", "neighbours": "O at 1.94 and 1.99 Å; H at 1.88 Å; nearest metal Zn at 2.76 Å", "from_the_defect_Å": 1.88, "in_the_perfect_film": "O at 1.90, 1.91, 2.03 and 2.06 Å; nearest metal Zn at 3.01 Å", "moved_from_there_Å": 1.48, "s_electrons_gained_in_r²SCAN": 0.06, "initial-state_shift_in_r²SCAN_eV": 0.7, "of_which_the_change_from_the_perfect_film_eV": 0.98, "shift_with_the_hole_eV": {"r²SCAN": -0.29, "LAK": -0.4, "HSE06": -0.39}}], "other_atoms_within_4_Å": {"columns": "the atom (and its neighbours), its distance from the defect in Å, its initial-state shift in r²SCAN, and the change in that from the perfect film, in eV", "rows": ["In 12 (4 O, was 5 O) 2.40 0.11 0.26", "O 98 (In3, was In3Zn) 2.60 -0.05 -0.11", "O 110 (In2Zn2) 2.79 0.15 0.07", "O 124 (InZn3) 2.93 -0.18 0.15", "O 132 (In3) 3.07 -0.28 -0.05", "O 152 (InZn3) 3.08 -0.33 0.03", "O 151 (InZn2) 3.12 -0.09 0.27", "O 76 (InZn2, was In2Zn2) 3.13 0.01 -0.05", "O 100 (InZn2) 3.15 -0.47 -0.26", "O 81 (In3Zn) 3.26 0.37 0.03", "In 32 (5 O) 3.36 -0.09 -0.12", "Zn 49 (4 O) 3.67 -0.14 -0.31", "Zn 40 (4 O) 3.71 -0.13 -0.07", "Zn 46 (4 O) 3.75 -0.25 -0.02", "In 3 (5 O, was 6 O) 3.78 0.05 -0.15", "In 30 (5 O) 3.85 0.02 0.11", "Zn 56 (4 O) 3.97 -0.35 0.10"]}, "initial-state_shifts_in_r²SCAN_of_the_cell's_89_O": {"mean_change_from_the_perfect_film_of_the_10_within_4_Å_eV": -0.03, "greatest_eV": {"here": 0.52, "at_the_same_sites_in_the_perfect_film": 0.54}, "number_over_+0.8_eV": {"here": 0, "at_the_same_sites_in_the_perfect_film": 0}}, "rough_addition_to_the_shifts_beside_the_defect_if_it_were_alone,_with_no_background_or_free_carriers,_as_a_point_charge_in_the_film's_calculated_static_permittivity_eV": -0.18, "mean_seconds_for_one_hole_on_16_vCPUs,_with_the_last_two_starting_from_r²SCAN's_orbitals": {"the start in PBEsol": 230, "r²SCAN": 525, "LAK": 522, "HSE06": 2394}, "run_times": ["r²SCAN ground state, with core levels and field gradients, in VASP, 2 runs (162 atoms): 648 to 1,143 s each on 16 vCPUs (AMD EPYC, Intel Xeon).", "single points with a core hole in r²SCAN, then LAK, then HSE06, in VASP, 4 runs (162 atoms): 2,601 to 4,833 s each on 16 vCPUs (AMD EPYC, Intel Xeon).", "LAK ground state, with core levels and field gradients, in VASP (162 atoms): 873 s on 16 vCPUs (AMD EPYC).", "HSE06 ground state, with core levels and field gradients, in VASP (162 atoms): 1,777 s on 16 vCPUs (Intel Xeon)."]}